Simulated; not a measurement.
{"formula": "BOS", "space_group": "P1", "property": "electronic permittivity and Born charges", "method": {"name": "HSE06 perturbation theory, with the ions held, on the structure from r²SCAN+rVV10", "program": "dft", "known_error": "In our tests of HSE06 on 19 crystals without moments, the electronic permittivity was typically 2% from the measured one, and at worst 35% too low."}, "notes": ["The indices and the reflectance, at normal incidence, hold well below the gap and above the vibrations, and the polarisability is by Clausius and Mossotti's relation. A single permittivity is a mean over directions, and the single index and the reflectance follow from the mean electronic permittivity. The principal indices are listed lowest first, and the birefringence is their spread.", "Tensors have x along a and y in the plane of a and b, and a Born tensor is that of the atom at its site's listed position, with a row for each direction of the field. An element's sites are numbered in the structure's order.", "The structure's stability wasn't tested in HSE06.", "The remaining notes are on the crystal's structure and ground state.", "The gap in r²SCAN+rVV10 is typically 20 to 30% too narrow, by our tests."], "caution": "Some of these results are doubtful; see the notes after them.", "structure": {"cell": {"a": 4.812, "b": 4.706, "c": 5.121, "alpha": 68.97, "beta": 62.82, "gamma": 60.17}, "sites": [["B", "1a", 0, 0, 0], ["B", "1a", 0.4786, 0.0149, 0.0119], ["O", "1a", 0.2384, 0.8828, 0.1325], ["O", "1a", 0.7378, 0.8992, 0.1175], ["S", "1a", 0.0418, 0.3158, 0.6628], ["S", "1a", 0.4351, 0.3567, 0.6954]], "relaxed_in": "r²SCAN+rVV10", "starting_structure": "a calculated one from the Alexandria database"}, "values": {"electronic_permittivity": 3.81, "refractive_index": 1.95, "principal_refractive_indices": [1.616, 1.79, 2.367], "birefringence": 0.751, "reflectance_below_the_gap": 0.104, "electronic_polarisability_Å3_per_formula_unit": 5.09, "electronic_permittivity_tensor": [[5.6, 0.07, 0.05], [0.07, 2.92, -0.3], [0.05, -0.3, 2.9]], "born_charges_e": [{"site": "B1", "mean": 2.05, "tensor": [[2.93, 0.46, -0.61], [0.06, 1.5, -0.57], [-0.12, -0.65, 1.72]]}, {"site": "B2", "mean": 2.02, "tensor": [[2.94, -0.51, 0.56], [-0.11, 1.45, -0.75], [0.09, -0.62, 1.67]]}, {"site": "O1", "mean": -1.61, "tensor": [[-2.57, -0.07, -0.05], [-0.13, -1.01, 0.43], [-0.08, 0.44, -1.26]]}, {"site": "O2", "mean": -1.84, "tensor": [[-3.44, 0.06, 0.04], [0.13, -0.94, 0.33], [0.08, 0.33, -1.12]]}, {"site": "S1", "mean": -0.3, "tensor": [[0.08, -0.58, 0.87], [-0.05, -0.45, 0.31], [0.09, 0.22, -0.54]]}, {"site": "S2", "mean": -0.32, "tensor": [[0.06, 0.64, -0.81], [0.09, -0.55, 0.24], [-0.06, 0.29, -0.46]]}]}, "ground_state": {"method": "r²SCAN+rVV10", "program": "dft", "energy_above_hull_meV_per_atom": 86, "magnetic_order": "none"}, "notes_on_the_results": {"notes": ["Where the gap without exact exchange is narrow or closed, as it is here, HSE06's electronic permittivity can be far off."]}, "run_times": {"this_property": ["HSE06 single point (6 atoms, 48 k-points): 13 s on 16 vCPUs (Intel Xeon).", "HSE06 DFPT permittivity and Born charges with their ground state (6 atoms, 48 k-points, 192-point k-mesh for the field's response in a reduced basis, 12×12×12 k-mesh for the sum of the electric susceptibility, 3×3×3 k-mesh for the exact exchange in that response): 12 min on 16 vCPUs (Intel Xeon).", "Together these used 3.2 vCPU-hours."]}}